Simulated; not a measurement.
{"formula": "Rb2TcCl6", "space_group": "Fm-3m", "property": "magnetic ordering temperature, exchange couplings and magnons", "method": {"name": "r²SCAN+rVV10 fit to collinear orders' energies, with a classical Monte Carlo", "program": "The DFT code and UppASD 6.0.2", "known_error": "On insulators in our tests, it came within a quarter of the measured ordering temperature for 8 of 17, and was mostly too high."}, "notes": ["The couplings are from the energies of collinear orders, with the relaxed crystal held. 8 runs were made, in cells of up to 36 atoms. The k-meshes have 12 to 36 points.", "The Curie–Weiss temperature is much rougher than an ordering temperature, and can have the wrong sign where couplings compete.", "A coupling's neighbours are the number of such pairs that an atom of its first site has, on average.", "With the same couplings, quantum spins S would have mean-field and Curie–Weiss temperatures (S + 1)/S times as large as these classical ones.", "The remaining notes are on the crystal's structure and ground state.", "Without a U, the gap in r²SCAN+rVV10 of a compound with moments on an open d shell can be several times too narrow.", "r²SCAN+rVV10 can choose the wrong magnetic order, or give one to a crystal that really has none."], "caution": "Some of these results are doubtful; see the notes after them.", "structure": {"cell": {"a": 9.867}, "sites": [["Rb", "8c", 0.25, 0.25, 0.25], ["Tc", "4a", 0, 0, 0], ["Cl", "24e", 0.2394, 0, 0]], "relaxed_in": "r²SCAN+rVV10", "starting_structure": "a calculated one from the Materials Project"}, "values": {"neel_temperature_K": null, "mean_field_temperature_K": 19, "curie_weiss_temperature_K": -57, "model_keeps_the_order": true, "magnon_bandwidth_meV": 6.6, "fastest_magnon_speed_km_per_s": 4.9, "mean_spins_with_what_they_induce_μB": {"Tc": 3.0}, "chief_couplings": [{"pair": "Tc–Tc", "distance_Å": 6.98, "neighbours": 12, "spins": "67% opposed", "J_meV": -1.23}]}, "ground_state": {"method": "r²SCAN+rVV10", "program": "dft", "energy_above_hull_meV_per_atom": 0, "magnetic_order": "antiferromagnetic"}, "notes_on_the_results": {"notes": ["They are fitted to E = −Σ J e·e over pairs of unit vectors, so a positive J favours parallel spins. There is 1 coupling, out to 7.0 Å, which takes in those of longer bonds. The fit misses the energies by 0.04 meV per spin, where those energies span 9.9 meV per spin.", "All of one atom's couplings add up to: Tc +4.93 meV. In such a sum each counts as positive where it favours this order. In the model, parallel spins lie 9.9 meV per spin above this order, with the structure held.", "In the model this order is stable against every small turn, so no spiral, canting or other order lies lower.", "In a classical Monte Carlo (UppASD) it orders at 6.3 K, against 19 K in mean field. In two directions or three the order has next to no stiffness against a slow twist, since its couplings are weak there, or cancel. The Monte Carlo's figure then rests on what little holds the order together, and on the shape of the sample that was simulated, so it isn't given as a value. Whether and where the real crystal orders would also depend on quantum fluctuations and on the anisotropy, which is left out.", "The magnons are from linear spin-wave theory without anisotropy. The long waves' speed in the slowest direction couldn't be settled."]}, "run_times": {"this_property": ["r²SCAN+rVV10 single point, 4 runs (18 atoms, spin-polarised): from 10 s (25 k-points) to 31 s (36 k-points) on 4 vCPUs (Intel Xeon), summing to 68 s.", "r²SCAN+rVV10 single point, 4 runs (36 atoms, spin-polarised): from 8 s (16 k-points) to 21 s (12 k-points) on 16 vCPUs, summing to 56 s.", "UppASD, classical Heisenberg Monte Carlo temperature scan with the model's ground state and spin waves (2 spins and 12 couplings per cell, supercells of some thousands of spins): 27 s on 16 vCPUs (AMD EPYC).", "Together these used 27 vCPU-minutes."]}}